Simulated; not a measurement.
{"formula": "La2Cu2Ag", "space_group": "P4/mbm", "property": "relaxed structure and formation energy", "method": {"name": "r²SCAN", "program": "dft", "known_error": "On alloys and other crystals with few anions or none in our tests, it missed measured formation enthalpies by 0.05 eV per atom and volumes by 1.5% on average. Its competing phases and elements may have used any of our builds. Put on one zero, their energies agreed within 0.13 meV per atom in nine of ten, but about one magnetic run in fifty ended in another state."}, "notes": ["A learned potential took the relaxation's first steps, and DFT finished it. No distortion of lower symmetry was looked for, except any that an order of spins or orbitals brings, so the crystal may be unstable against one.", "The hull is built from a list of measured and predicted phases of these elements, in the same method. Most of those were relaxed by a learned potential and then loosely by DFT, which in a few left the potential's cell as it was.", "In our tests the cohesive energies of 22 transition metals missed by 0.4 eV per atom on average, and a compound carries its elements' errors in proportion.", "The states at the Fermi level are averaged over about 0.1 eV.", "The formation energy is relative to double hcp La, fcc Cu and fcc Ag."], "structure": {"cell": {"a": 7.71, "c": 3.925}, "sites": [["La", "4g", 0.1801, 0.6801, 0], ["Cu", "4h", 0.3851, 0.8851, 0.5], ["Ag", "2b", 0, 0, 0.5]], "relaxed_in": "r²SCAN", "before_relaxation": {"source": "a calculated one from the Alexandria database", "space_group": "P4/mbm", "cell": {"a": 7.745, "c": 3.953}, "sites": [["La", "4g", 0.1791, 0.6791, 0], ["Cu", "4h", 0.3841, 0.8841, 0.5], ["Ag", "2b", 0, 0, 0.5]]}}, "values": {"formation_energy_eV_per_atom": -0.184, "energy_above_hull_meV_per_atom": 40, "cohesive_energy_eV_per_atom": 3.89, "band_gap_eV": 0.0, "states_at_fermi_level_per_eV_per_atom": 0.73, "unenhanced_sommerfeld_coefficient_mJ_per_K2_per_mol_of_atoms": 1.73, "density_g_per_cm3": 7.3, "volume_Å3_per_atom": 23.33, "magnetic_order": "none", "dimensions_of_bonding": 3, "is_polar": false, "nearest_neighbours_Å": {"Cu–Cu": 2.51, "La–Cu": 2.97, "Cu–Ag": 3.1}, "neighbours": {"La": "6 Cu (2 at 2.97 and 4 at 3.05 Å), 4 Ag at 3.44 Å and 7 La (3 at 3.93 and 4 at 4.00 Å)", "Cu": "1 Cu at 2.51 Å, 6 La (2 at 2.97 and 4 at 3.05 Å) and 2 Ag at 3.10 Å", "Ag": "4 Cu at 3.10 Å and 8 La at 3.44 Å"}, "shortest_distances_of_other_pairs_Å": {"Ag–Ag": 3.93}, "lowest_mixture_of_other_formulas": [{"formula": "LaCu2", "space_group": "P6/mmm", "share_of_atoms": 0.6, "formation_energy_eV_per_atom": -0.195, "structure_is_from": "the Materials Project"}, {"formula": "LaAg", "space_group": "Pnma", "share_of_atoms": 0.4, "formation_energy_eV_per_atom": -0.268, "structure_is_by_analogy": true}], "energy_above_that_mixture_meV_per_atom": 40}, "notes_on_the_results": {"notes": ["Another structure of this formula, one from Alexandria in space group Cmmm, lies 36 meV per atom below the crystal. That structure has a formation energy of −0.220 eV per atom and 23.3 Å³ per atom, and is listed with 5 atoms in its primitive cell. On its own mesh of k-points, that structure's gap is zero in r²SCAN.", "No lower state came from starting with parallel or opposed spins."]}, "run_times": {"relaxation_and_ground_state": ["The learned potential PET-MAD, first guess at the structure, which DFT may not use (10 atoms): 9 s on 4 vCPUs (AMD EPYC).", "r²SCAN single point, 9 runs (10 atoms): from 16 s (160 k-points, light settings) to 59 s (160 k-points, spin-polarised, light settings) on 4 vCPUs (Intel Xeon), summing to 4.5 min.", "r²SCAN single point, 3 runs (20 atoms, 96 k-points, spin-polarised, light settings): 15 to 43 s each on 16 vCPUs (Intel Xeon), summing to 80 s.", "r²SCAN relaxation (10 atoms, 160 k-points, 5 steps): 27 s on 4 vCPUs (Intel Xeon).", "r²SCAN single point with band energies (10 atoms, 180 k-points, bands at 118 k-points): 20 s on 16 vCPUs (Intel Xeon).", "Together these used 47 vCPU-minutes."]}}